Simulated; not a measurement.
{"formula": "Na3AlSb2", "space_group": "Ibam", "property": "band gap", "method": {"name": "HSE06, without phonons or spin–orbit coupling, but for the values that name the coupling", "program": "dft", "known_error": "In our tests on 150 semiconductors to which it gave 1 to 4 eV, HSE06 missed the measured gap by 0.3 eV on average, and was up to about 1 eV too narrow in ionic ones."}, "notes": ["HSE06's band edges were sought on its k-mesh, at points where the ground state's bands lie at or near their edges, and where its own levels pointed to a narrower gap. So a place that symmetry doesn't fix is usually taken from those bands, and is only rough.", "The change that spin–orbit coupling makes to the gap is from HSE06 made self-consistent with it.", "In our tests on 16 gaps under 4 eV, HSE06 with the coupling was 0.2 eV narrower than measured on average, and it can be 1 eV narrower in an ionic crystal.", "Coordinates of k are in the reciprocal axes of the conventional cell."], "values": {"band_gap_eV": 1.16, "gap_type": "indirect", "valence_top_at": "Γ", "conduction_bottom_at": "near k = (0, 1, 0.17)", "least_direct_gap_eV": 1.51, "least_direct_gap_at": "zone-boundary point k = (0, 1, 0)", "band_gap_with_spin_orbit_eV": 0.99, "least_direct_gap_with_spin_orbit_eV": 1.4}, "structure": {"cell": {"a": 6.63, "b": 14.864, "c": 6.708}, "sites": [["Na", "4a", 0, 0, 0.25], ["Na", "8j", 0.2433, 0.1772, 0], ["Al", "4b", 0.5, 0, 0.25], ["Sb", "8j", 0.2074, 0.3878, 0]], "relaxed_in": "r²SCAN+rVV10", "starting_structure": "a calculated one from the Alexandria database"}, "ground_state": {"method": "r²SCAN+rVV10", "program": "dft", "energy_above_hull_meV_per_atom": 0, "band_gap_eV": 0.99, "band_gap_with_spin_orbit_eV": 0.83, "magnetic_order": "none"}, "run_times": {"this_property": ["HSE06 single point with band energies, 2 runs (12 atoms): 12 s (16 k-points, bands at 2 k-points) and 22 s (48 k-points, bands at 5 k-points) on 16 vCPUs (AMD EPYC).", "HSE06+SOC single point with band energies (12 atoms, 16 k-points, bands at 2 k-points): 53 s on 16 vCPUs (AMD EPYC).", "Together these used 23 vCPU-minutes."]}}